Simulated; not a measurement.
{"fragment": "Ir(CH2CHCH2)3", "formula": "IrC9H15", "covered_by": "CH2CHCH2*, 5 in the cell, or 3.1 a nm²", "face": "Ir(111)", "about": "Part of a network of reactions for the thermal atomic layer deposition of Ir on itself. The slab was cut from the crystal at rev-vdW-DF2's lattice (a = 3.859 Å), and is 11.1 Å thick, with its lowest 67% of atoms held. In rev-vdW-DF2's tests of this slab with Cl, CO and an adatom, a finer k-mesh than the energies' moved an energy of adsorption by up to 0.02 eV (1.0%), a wider cell (where the site was the same) by 0.05 eV (2.3%), and more held layers by 0.06 eV (2.9%), where the percentages are of those energies' mean size.", "method": "Plane-wave PAW DFT in our DFT code. rev-vdW-DF2 made the structures and vibrations, from starts that learned potentials proposed, and r²SCAN+rVV10, optB88-vdW and RPBE are single points on those structures. optB88-vdW is close kin to rev-vdW-DF2, so their agreement shows little. RPBE has no dispersion, so it binds large fragments too weakly, to the slab and to each other. A star marks what is adsorbed. Energies are electronic, with no zero-point energy unless they say so. PET-MAD ran with D3 dispersion. The slab is Ir150, with its lowest 100 atoms held, in a cell of 1.61 nm² by 32.5 Å, with a dipole correction. Its k-mesh is 2×2 shifted for structures and 3×3 shifted for energies, which are extrapolated from a Gaussian smearing of 0.2 eV. Each energy had a search for lower electronic states. rev-vdW-DF2's also tested for a magnet, and the other methods have spin only where it found one. In a bond or a structure the slab's atoms are marked (s) and the layer's (l), and z is from the slab's highest atom under the layer alone. Atoms count as bonded within 1.22 times the sum of their covalent radii plus 0.1 Å, and hollows of different stacking aren't told apart. Wavenumbers are with the slab held still, so by the reduced mass the stretch of a bond to one of its atoms is too low, by up to about half where that atom is much the lighter. The layer is held still too, so the stretch of a heavy atom's bond to one of its light atoms can be several times too low. The layer's copies are spectators, and whatever the equation names is added to them. Every structure has that same count, which stay whole on the slab but are arranged anew, and its energy is taken against the layer alone, as its own search arranged it, which needn't be the lowest way. What is added can squeeze the spectators into the rest of a small cell, which can cost more than on a wide face at this coverage. Only a metal atom that is added, bare or in a complex, may bond to spectators, and not if one of its ligands is their like. Any other bond to one counts as another species, and so as another step. Whether such a layer would form, or last at a process's temperature, isn't tested here.", "the_layer_alone_in_rev-vdW-DF2": {"copies_by_their_bonds": {"C to 1 Ir (×3)": 5}}, "known_errors": ["Against 9 binding energies of H, O and small molecules on Ru, Rh and Ir, derived from measurements, the mean absolute error was 0.33 eV (29% of the mean size) in rev-vdW-DF2, 0.49 (43%) in r²SCAN+rVV10, 0.33 (29%) in optB88-vdW and 0.29 (25%) in RPBE. In rev-vdW-DF2, all of them were too strong. RPBE's error is mostly that of NH₃ and two alkanes, which it binds too weakly or not at all. In rev-vdW-DF2, 7 differences between them of over 0.2 eV (0.61 on average) were 25% off, and 100% had the right sign. So rev-vdW-DF2 missed our pass mark (0.2 eV and 25%, with differences under 50% off and 85% right in sign). Trends between faces are barely tested. No measured case had a halogen, a precursor or a large ligand, or was on Mo or a compound.", "In all 26 whole reactions that were checked against tabulated enthalpies (of metal halides, carbonyls and RuO₄), all four methods put the way from the gaseous precursor to the film too far uphill, by a mean 1.6 to 1.9 eV a molecule (47% to 57% of the mean size). Their spread doesn't show this error, and how it's shared among the steps is unknown.", "That check is of clean faces. Among spectators only two values were checked, water's binding among O on Ru and CO's barrier to burning among O on Rh (with 0.44 of a layer, against the measured 0.5), and the mean absolute error was 0.18 eV (20% of the mean size) in rev-vdW-DF2, 0.33 (37%) in r²SCAN+rVV10, 0.18 (21%) in optB88-vdW and 0.27 (30%) in RPBE. These are too few for a pass.", "A lower arrangement may exist. A fragment that is no step's reactant has seldom had such a start.", "Of 161 random states and tops on covered faces, a search twice as long from another seed found one lower by over 0.1 eV for 29 (18%), by 1.12 eV at most, and only a higher one for 25. It found one for 1 of the 2 that had none.", "In 14 random cases with no spin in the narrower cells, VASP's r²SCAN+rVV10 gave the saddles' heights over their two ends within 0.008 eV of this program's on average (1.0% of their mean size), and 0.04 eV at worst."], "search": "The learned potential PET-MAD relaxed 56 starts, and then 32 changes to the lowest. The starts brought the free molecule down onto the layer or into a hole in it, or took its poses from the clean face, so a lower form may lie behind a barrier. Another learned potential relaxed the lowest again. DFT relaxed 5 of the proposed structures. The given state is from one that was taken from the path of a step.", "reaction": "Ir(CH2CHCH2)3(g) → Ir(CH2CHCH2)3*", "its_energy_eV": {"covered": {"rev-vdW-DF2": -0.91, "r²SCAN+rVV10": -1.22, "optB88-vdW": -0.89, "RPBE": 1.82, "range": "3.04 eV, 251% of their mean size (0.33 eV without RPBE)", "signs": "differ, but only by RPBE's"}, "clean": {"rev-vdW-DF2": -1.47, "r²SCAN+rVV10": -1.8, "optB88-vdW": -1.54, "RPBE": 0.05}}, "rise_from_the_clean_face_eV": {"rev-vdW-DF2": 0.57, "r²SCAN+rVV10": 0.58, "optB88-vdW": 0.64, "RPBE": 1.76, "range": "1.19 eV, 134% of their mean size (0.07 eV without RPBE)", "signs": "agree"}, "in_rev-vdW-DF2": {"bonded": "C to 1 Ir (×2)", "bonded_on_the_clean_face": "C to 1 Ir (×2)", "bonds_to_the_slab_Å": {"C10–Ir(s)": [2.14], "C15–Ir(s)": [2.14]}, "own_bonds_Å": {"Ir1–C2": 2.18, "Ir1–C5": 2.13, "C2–C5": 1.42, "Ir1–C7": 2.15, "C5–C7": 1.43, "Ir1–C13": 2.15, "C10–C13": 1.5, "C13–C15": 1.49, "Ir1–C18": 2.17, "Ir1–C21": 2.14, "C18–C21": 1.43, "Ir1–C23": 2.16, "C21–C23": 1.43}, "bader_charge_e": -0.16, "bader_charges_e": {"Ir1": 0.53, "C2": -0.14, "C5": -0.11, "C7": -0.12, "C10": -0.11, "C13": -0.06, "C15": -0.1, "C18": -0.15, "C21": -0.09, "C23": -0.1}, "work_function_eV": {"the_layer_alone": 4.1, "with_it": 4.21}, "wavenumbers_cm-1": "26 35 52 77 97 127 134 156 176 188 231 245 346 361 381 393 411 420 435 476 509 546 585 613 704 713 753 766 778 793 859 893 898 900 903 919 934 942 972 980 994 1002 1008 1052 1078 1091 1162 1174 1185 1195 1199 1242 1372 1375 1390 1414 1441 1446 1456 1458 2452 2941 2948 2994 3002 3005 3009 3010 3012 3047 3068 3076 3104 3106 3109", "to_the_nearest_spectators_Å": ["H11–H(l) 2.01", "H17–H(l) 2.15", "H9–H(l) 2.34"], "structure_Å": "Ir1 0.00 0.00 4.37; C2 -0.90 1.95 4.78; H3 -0.54 2.18 5.80; H4 -1.96 2.12 4.62; C5 0.01 2.02 3.69; H6 -0.37 2.18 2.67; C7 1.36 1.59 3.86; H8 1.92 1.84 4.77; H9 1.97 1.51 2.96; C10 -0.93 -1.47 1.99; H11 -1.87 -1.05 2.36; H12 -0.84 -2.51 2.33; C13 0.28 -0.67 2.35; H14 0.25 0.36 1.85; C15 1.57 -1.34 2.00; H16 2.43 -0.76 2.35; H17 1.61 -2.37 2.39; C18 -1.07 -1.17 5.85; H19 -2.14 -1.35 5.74; H20 -0.77 -0.75 6.81; C21 -0.15 -1.99 5.13; H22 -0.51 -2.76 4.43; C23 1.23 -1.61 5.13; H24 1.68 -1.20 6.04; H25 1.92 -2.17 4.50; Ir(s) -0.99 -1.53 -0.15; Ir(s) 1.75 -1.53 -0.13; H(l) -2.22 0.93 2.48; H(l) 3.09 -3.92 2.53; H(l) 3.33 3.35 2.49"}, "run_times": ["a search for a fragment's layers with the learned potential PET-MAD (246 atoms): 9,008 s on 16 vCPUs (AMD EPYC).", "anneals by molecular dynamics, and relaxations with a learned potential, and not DFT (190 atoms): 120 s on one shared H100.", "relaxations with a learned potential, and not DFT, 2 runs (190 to 215 atoms): 2 s each on one shared H100.", "rev-vdW-DF2 relaxation of a slab in our DFT code, 9 runs (190 to 215 atoms): 418 to 1,618 s each on 16 vCPUs (AMD EPYC, Intel Xeon).", "a run of our DFT code that needed more memory, 2 runs (190 atoms): 377 to 588 s each on 16 vCPUs (AMD EPYC, Intel Xeon).", "rev-vdW-DF2 single point on a slab in our DFT code, with a search for lower electronic states, 3 runs (190 to 215 atoms): 976 to 2,259 s each on 32 vCPUs (AMD EPYC, Intel Xeon).", "a search for a fragment's poses with the learned potential PET-MAD (175 atoms): 2,022 s on 16 vCPUs (AMD EPYC).", "a search for a fragment's poses among spectators with the learned potential PET-MAD (215 atoms): 947 s on 16 vCPUs (AMD EPYC).", "r²SCAN+rVV10 single point on a slab in our DFT code, with a search for lower electronic states (190 atoms): 832 s on 16 vCPUs (AMD EPYC).", "optB88-vdW single point on a slab in our DFT code, with a search for lower electronic states (190 atoms): 745 s on 16 vCPUs (Intel Xeon).", "RPBE single point on a slab in our DFT code, with a search for lower electronic states (190 atoms): 279 s on 16 vCPUs (Intel Xeon).", "rev-vdW-DF2 single point on a slab in our DFT code, with a search for lower electronic states (190 atoms): 180 s on 16 vCPUs (Intel Xeon).", "rev-vdW-DF2 force constants of an adsorbate by finite differences in our DFT code, 5 runs (215 atoms): 1,941 to 3,678 s each on 16 vCPUs (AMD EPYC, Intel Xeon).", "r²SCAN+rVV10 single point on a slab in our DFT code, with a search for lower electronic states (215 atoms): 601 s on 32 vCPUs (AMD EPYC).", "optB88-vdW single point on a slab in our DFT code, with a search for lower electronic states (215 atoms): 228 s on 32 vCPUs (AMD EPYC).", "RPBE single point on a slab in our DFT code, with a search for lower electronic states (215 atoms): 177 s on 32 vCPUs (Intel Xeon)."]}